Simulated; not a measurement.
{"material": "amorphous SiO₂/largely crystalline HfO₂ with an oxide layer of 50% Ba and 50% Nd", "family": "dipole layers between amorphous silica and largely crystalline hafnia", "design": {"dopant": "Ba", "codopant": "Nd", "share": 50}, "added_cations_1e14_per_cm2": {"Ba": 3.63, "Nd": 3.63}, "method": "Learned potentials made this structure. NEP89 quenched the two films, and PET-MAD relaxed them, and then, with every mass set to 25 u, melted the middle of the stack at 5000 K, held it at 3200 K for 4.5 ps, cooled it to 1400 K in 9 ps and then to 100 K, and relaxed it. r²SCAN in our DFT code at 500 eV (PAW, Γ point, dipole correction) then relaxed it for up to 12 steps, towards 0.12 eV/Å. Atoms tagged 0 stayed where the potentials put them, and those tagged 2 moved as one body. The undoped stacks' and crystalline oxides' values were calculated beforehand in our DFT code, with the same PAW files. A threshold shift is the vacuum step of a blank, which is the same stack with a layer of HfO₂, less this stack's. The learned potential is poor for open 4f shells, so it melted La in place of Nd, and only the DFT relaxation tells the two apart. There Nd is trivalent, with its 4f electrons held in the core, so their levels are left out of the gap.", "check_against_measurements": "This method missed its check: for six elements, differences between mean shifts were 0.32 V off, where 0.25 was allowed and predicting no change gives 0.44. That supports a large change's direction, and not its size. The other quantities are unchecked. No measured shift was compared for Ba. No measured shift was compared for Nd.", "limits": "There is no silicon channel, gate metal or fixed charge, and the layer was put at the interface by hand. The potentials have no explicit long-range electrostatics. PET-MAD's energies favour large dipoles more than r²SCAN's do, so it probably exaggerates differences between layers. The slab's free faces can set its gap. The melt's height is fixed by an assumed volume for each oxide, which the added thickness mostly repeats.", "note": "This is one small glass. Its step scatters from glass to glass by 0.6 to 1.2 V, depending on the layer, so only the mean of many is a prediction. A state's shares are as our DFT code divides it among the atoms, and another division would give other shares.", "caution": "Some of these results are doubtful; see the notes after them.", "zero_of_the_shifts": "The blank only adds HfO₂ to HfO₂, which should shift nothing, yet its vacuum step lies 0.26 ± 0.05 V from that of the stack with no layer, for an unknown cause. So the zero of these shifts is unsure by about that much, and those from the blank were mostly more negative than the measured ones.", "threshold_shift_of_all_cells_V": {"mean": -1.04, "standard_error": 0.076, "cells": 128, "mean_from_the_stack_with_no_layer": -0.775}, "r2SCAN": {"vacuum_step_hafnia_less_silica_eV": -0.76, "slab_gap_eV": 4.406, "highest_filled_state_shares": {"O": 0.94, "Si": 0.0, "Hf": 0.03, "Ba": 0.01, "Nd": 0.01}, "lowest_empty_state_shares": {"O": 0.42, "Si": 0.01, "Hf": 0.56, "Ba": 0.01, "Nd": 0.0}, "threshold_shift_V": -1.184, "largest_force_left_eV_per_angstrom": 1.24, "dopants": {"Ba": {"effective_coordination_number": 4.99, "oxygen_bond_angstrom": 2.669, "share_of_its_oxygens_on_Si": 0.6, "share_of_its_oxygens_on_Hf": 0.5}, "Nd": {"effective_coordination_number": 4.98, "oxygen_bond_angstrom": 2.327, "share_of_its_oxygens_on_Si": 0.58, "share_of_its_oxygens_on_Hf": 0.47}}, "Si_O_Si_bridges": 40, "oxygens_on_one_Si": 16, "O_O_bonds": 0}, "structure_from_the_learned_potentials": {"cell_angstrom": [10.5, 10.5, 30.0], "elements": "O O O O O Si Si O Si Si Si Si O O O O O O Si O O O Si O Si Si O Si Si O O O O O O Si O O O O Si O O O O Si Si Si O O O Si Si Si O O O O O O O Si O O O Si O O Si Si O O Hf Hf O Hf Hf O Hf O O O O O Hf O O O O Hf O O Hf Hf Hf Hf Hf O Hf O O Hf Hf O O O O O O O O Hf O O Hf O Hf O O O O O Hf O O Hf O O O O O Hf O O O O Hf O Hf O O O Hf O O O O O Ba O O O Nd Nd Ba O O Ba Nd Ba Nd O", "tags": "111000101010110100111100010011000101110011101011010100111101110001110000212121122211121111122121111122212111222222222221211111122122211121121222111111111111111111", "positions_angstrom": [[7.498, 0.645, 10.105], [1.232, 7.949, 9.944], [9.111, 7.727, 15.803], [3.056, 2.138, 5.561], [9.836, 2.84, 7.854], [6.588, 8.017, 8.81], [9.171, 6.272, 12.353], [6.633, 6.939, 7.606], [2.809, 8.261, 9.637], [5.746, 5.693, 7.118], [4.743, 2.532, 11.515], [9.728, 3.36, 6.299], [9.481, 9.538, 10.708], [1.499, 0.282, 11.903], [7.892, 8.933, 8.656], [3.251, 2.106, 10.966], [4.562, 0.267, 6.728], [6.863, 2.815, 7.794], [6.618, 7.779, 11.822], [1.126, 2.848, 12.372], [8.252, 0.873, 12.603], [6.572, 7.308, 10.268], [1.737, 2.535, 6.395], [1.404, 1.349, 7.471], [3.181, 6.99, 6.974], [0.597, 6.476, 10.143], [0.522, 5.616, 8.803], [4.098, 9.515, 7.595], [7.086, 3.605, 17.049], [0.214, 3.639, 14.773], [2.936, 9.624, 8.746], [5.341, 8.984, 8.484], [10.031, 4.957, 6.424], [5.83, 4.656, 17.318], [1.696, 6.51, 6.573], [1.697, 1.722, 11.285], [3.647, 8.422, 10.996], [2.604, 7.42, 13.111], [3.284, 7.019, 8.608], [5.412, 4.876, 8.48], [1.534, 3.414, 13.885], [0.631, 1.879, 9.958], [8.727, 4.832, 12.744], [1.871, 3.975, 7.163], [2.098, 4.992, 13.715], [6.883, 3.196, 6.199], [1.624, 6.216, 12.783], [1.979, 0.405, 19.985], [3.531, 8.483, 6.472], [2.688, 2.66, 14.717], [0.426, 2.668, 5.439], [3.946, 8.232, 12.618], [5.512, 3.273, 8.594], [0.095, 1.511, 8.426], [9.604, 6.421, 10.767], [8.008, 7.389, 12.602], [1.565, 5.74, 11.238], [0.079, 6.756, 13.173], [6.562, 4.777, 6.07], [5.648, 1.223, 11.963], [6.6, 9.376, 11.889], [8.635, 10.076, 9.496], [9.449, 0.382, 8.328], [4.343, 6.039, 6.394], [8.344, 2.953, 5.591], [7.032, 0.404, 11.676], [5.598, 2.991, 10.171], [5.297, 7.244, 12.584], [0.892, 5.282, 7.264], [4.426, 1.811, 6.352], [4.299, 2.592, 7.775], [5.72, 2.302, 5.504], [7.219, 1.69, 24.131], [0.239, 2.652, 20.522], [1.966, 0.546, 24.55], [0.07, 7.814, 20.287], [3.719, 1.697, 24.131], [4.78, 6.625, 15.467], [9.025, 10.48, 19.13], [1.964, 5.8, 24.558], [0.216, 2.95, 22.552], [8.966, 8.24, 24.5], [5.373, 9.315, 20.834], [0.277, 10.33, 15.003], [3.76, 2.674, 20.467], [5.471, 0.546, 24.554], [6.569, 7.037, 18.628], [3.668, 3.911, 18.938], [5.524, 1.566, 20.164], [7.149, 2.79, 20.324], [7.165, 9.649, 18.996], [0.214, 5.475, 22.744], [3.714, 6.95, 24.128], [10.268, 9.119, 16.463], [8.967, 9.608, 23.022], [5.381, 5.354, 19.195], [7.05, 7.99, 20.338], [5.206, 10.198, 16.924], [9.135, 5.09, 19.117], [5.39, 6.748, 20.806], [8.964, 5.798, 24.561], [0.216, 1.693, 24.131], [5.468, 9.611, 23.026], [5.345, 3.995, 20.918], [5.466, 5.802, 24.558], [2.0, 1.568, 21.126], [1.872, 6.841, 20.499], [1.946, 9.461, 20.736], [7.219, 0.225, 22.733], [5.466, 2.988, 24.506], [8.967, 2.985, 24.514], [1.966, 9.614, 23.022], [1.963, 8.241, 24.494], [0.216, 8.201, 22.541], [7.217, 6.947, 24.13], [0.216, 0.228, 22.736], [8.966, 4.357, 23.039], [7.226, 2.948, 22.552], [5.463, 8.242, 24.5], [8.53, 4.518, 17.165], [3.717, 8.202, 22.542], [9.212, 4.052, 20.895], [1.997, 5.228, 19.001], [3.673, 6.464, 18.811], [9.175, 0.226, 17.185], [5.18, 10.4, 18.872], [0.179, 6.328, 18.649], [7.221, 8.197, 22.544], [3.715, 5.474, 22.745], [3.794, 8.953, 18.799], [3.72, 0.228, 22.738], [5.466, 4.362, 23.036], [1.968, 2.987, 24.506], [8.863, 1.612, 20.342], [8.822, 6.781, 20.336], [1.271, 7.852, 16.134], [0.215, 6.949, 24.128], [2.06, 5.298, 16.965], [3.706, 7.839, 20.447], [8.965, 0.541, 24.552], [9.034, 9.28, 20.869], [7.218, 5.474, 22.744], [1.964, 4.36, 23.035], [3.718, 2.95, 22.549], [0.598, 0.885, 19.244], [6.606, 3.055, 15.604], [0.286, 3.737, 18.809], [4.757, 3.507, 12.76], [4.872, 1.0, 14.699], [4.153, 9.413, 13.626], [3.269, 0.942, 19.14], [10.38, 8.943, 18.633], [3.36, 7.735, 16.748], [4.673, 4.514, 14.992], [0.591, 1.997, 16.626], [1.912, 4.062, 20.852], [7.224, 2.467, 18.24], [8.74, 3.114, 11.094], [10.217, 9.809, 12.844], [6.749, 8.085, 16.35], [0.066, 5.769, 15.928], [7.239, 4.648, 19.575]]}, "structure_after_r2SCAN": {"cell_angstrom": [10.5, 10.5, 30.0], "elements": "O O O O O Si Si O Si Si Si Si O O O O O O Si O O O Si O Si Si O Si Si O O O O O O Si O O O O Si O O O O Si Si Si O O O Si Si Si O O O O O O O Si O O O Si O O Si Si O O Hf Hf O Hf Hf O Hf O O O O O Hf O O O O Hf O O Hf Hf Hf Hf Hf O Hf O O Hf Hf O O O O O O O O Hf O O Hf O Hf O O O O O Hf O O Hf O O O O O Hf O O O O Hf O Hf O O O Hf O O O O O Ba O O O Nd Nd Ba O O Ba Nd Ba Nd O", "tags": "111000101010110100111100010011000101110011101011010100111101110001110000212121122211121111122121111122212111222222222221211111122122211121121222111111111111111111", "positions_angstrom": [[7.488, 0.664, 10.17], [1.166, 7.925, 9.888], [7.949, 7.099, 15.533], [3.056, 2.138, 5.561], [9.836, 2.84, 7.854], [6.588, 8.017, 8.81], [9.067, 6.533, 12.253], [6.633, 6.939, 7.606], [2.75, 8.24, 9.613], [5.746, 5.693, 7.118], [4.611, 2.506, 11.458], [9.728, 3.36, 6.299], [9.468, 9.514, 10.682], [1.266, 0.412, 12.238], [7.892, 8.933, 8.656], [3.151, 1.904, 10.993], [4.562, 0.267, 6.728], [6.863, 2.815, 7.794], [6.487, 7.83, 11.732], [0.934, 2.984, 12.172], [8.108, 0.683, 12.692], [6.528, 7.258, 10.226], [1.737, 2.535, 6.395], [1.404, 1.349, 7.471], [3.181, 6.99, 6.974], [0.479, 6.477, 10.126], [0.522, 5.616, 8.803], [4.098, 9.515, 7.595], [6.004, 2.96, 16.826], [-0.555, 3.098, 14.35], [2.936, 9.624, 8.746], [5.341, 8.984, 8.484], [10.031, 4.957, 6.424], [4.561, 3.703, 17.059], [1.696, 6.51, 6.573], [1.567, 1.698, 11.325], [3.503, 8.337, 11.033], [2.629, 7.099, 13.159], [3.284, 7.019, 8.608], [5.412, 4.876, 8.48], [0.946, 3.32, 13.818], [0.603, 1.764, 9.964], [8.756, 5.164, 12.972], [1.871, 3.975, 7.163], [1.216, 4.993, 13.856], [6.883, 3.196, 6.199], [1.325, 6.235, 12.804], [0.551, -0.409, 19.71], [3.531, 8.483, 6.472], [2.211, 2.718, 14.577], [0.426, 2.668, 5.439], [3.882, 7.982, 12.601], [5.512, 3.273, 8.594], [0.095, 1.511, 8.426], [9.43, 6.418, 10.651], [7.924, 7.648, 12.479], [1.343, 5.71, 11.278], [-0.041, 7.238, 12.888], [6.562, 4.777, 6.07], [5.604, 1.333, 12.062], [6.269, 9.408, 11.699], [8.61, 10.105, 9.5], [9.449, 0.382, 8.328], [4.343, 6.039, 6.394], [8.344, 2.953, 5.591], [6.882, 0.391, 11.692], [5.503, 2.906, 10.138], [5.276, 7.085, 12.493], [0.892, 5.282, 7.264], [4.426, 1.811, 6.352], [4.299, 2.592, 7.775], [5.72, 2.302, 5.504], [5.82, 0.831, 23.863], [-1.15, 1.826, 20.242], [0.568, -0.312, 24.283], [-1.265, 7.022, 20.05], [2.32, 0.838, 23.863], [3.803, 6.097, 15.348], [7.64, 9.649, 18.897], [0.565, 4.941, 24.291], [-1.183, 2.091, 22.284], [7.568, 7.381, 24.232], [3.964, 8.481, 20.59], [-0.719, 9.859, 15.101], [2.379, 1.85, 20.188], [4.072, -0.313, 24.286], [5.191, 6.219, 18.357], [2.295, 3.087, 18.678], [4.236, 0.831, 19.734], [5.858, 2.018, 20.088], [5.786, 8.83, 18.785], [-1.185, 4.616, 22.476], [2.315, 6.091, 23.86], [9.111, 8.435, 16.3], [7.568, 8.749, 22.754], [4.038, 4.518, 18.953], [5.676, 7.14, 20.066], [4.021, 9.751, 16.776], [7.795, 4.352, 18.897], [4.03, 5.907, 20.556], [7.565, 4.939, 24.293], [-1.183, 0.834, 23.864], [4.069, 8.752, 22.758], [3.969, 3.161, 20.656], [4.067, 4.943, 24.29], [0.573, 0.73, 20.868], [0.516, 6.018, 20.288], [0.534, 8.63, 20.438], [5.82, -0.634, 22.465], [4.067, 2.13, 24.238], [7.568, 2.126, 24.246], [0.567, 8.755, 22.754], [0.564, 7.382, 24.226], [-1.183, 7.342, 22.273], [5.818, 6.088, 23.863], [-1.183, -0.631, 22.468], [7.567, 3.498, 22.771], [5.827, 2.089, 22.284], [4.064, 7.384, 24.232], [7.302, 4.054, 16.885], [2.318, 7.343, 22.274], [7.81, 3.207, 20.639], [0.609, 4.416, 18.792], [2.324, 5.595, 18.657], [7.633, -0.722, 16.896], [3.801, 9.591, 18.665], [-1.162, 5.585, 18.452], [5.822, 7.338, 22.276], [2.316, 4.616, 22.477], [2.471, 8.076, 18.445], [2.321, -0.631, 22.47], [4.068, 3.504, 22.768], [0.569, 2.129, 24.238], [7.496, 0.744, 20.154], [7.461, 5.981, 20.12], [0.08, 7.178, 15.804], [-1.184, 6.09, 23.86], [0.733, 4.679, 16.776], [2.348, 7.026, 20.18], [7.566, -0.318, 24.284], [7.665, 8.458, 20.598], [5.819, 4.615, 22.476], [0.565, 3.502, 22.767], [2.319, 2.091, 22.281], [-0.79, 0.11, 18.915], [5.875, 2.435, 15.312], [-1.096, 2.98, 18.559], [4.474, 3.688, 12.494], [3.854, 0.652, 14.772], [4.153, 9.1, 13.654], [1.911, 0.08, 18.966], [9.059, 8.181, 18.392], [2.061, 6.602, 16.6], [4.078, 4.075, 14.678], [-1.74, 1.462, 16.172], [0.542, 3.21, 20.591], [6.403, 1.841, 17.96], [8.711, 3.089, 11.593], [9.956, 9.706, 12.864], [5.567, 7.754, 16.026], [-1.162, 5.204, 15.609], [5.883, 3.868, 19.336]]}, "notes_on_the_results": {"known_limit": "Where our DFT code holds a lanthanide's 4f shell in the core, it uses pslibrary's PAW files with an added f projector. That projector was set by agreement with VASP, so a repeat in VASP isn't wholly independent. "}, "run_times": ["melt and quench of 2 cells with the learned potential PET-MAD, 64 runs (162 atoms): 2,136 to 4,537 s each on 4 vCPUs (AMD EPYC, Intel Xeon).", "r²SCAN relaxation in our DFT code, 128 runs (162 atoms): 134 to 1,223 s each on 16 vCPUs (AMD EPYC, Intel Xeon).", "HSE06 single point in our DFT code, 4 runs (162 atoms): 414 to 756 s each on 16 vCPUs (AMD EPYC, Intel Xeon)."]}